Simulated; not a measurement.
{"material": "amorphous SiO₂/largely crystalline HfO₂ with an oxide layer of 75% Hg and 25% Ta", "family": "dipole layers between amorphous silica and largely crystalline hafnia", "design": {"dopant": "Hg", "codopant": "Ta", "share": 25}, "added_cations_1e14_per_cm2": {"Hg": 5.44, "Ta": 1.81}, "method": "Learned potentials made this structure. NEP89 quenched the two films, and PET-MAD relaxed them, and then, with every mass set to 25 u, melted the middle of the stack at 5000 K, held it at 3200 K for 4.5 ps, cooled it to 1400 K in 9 ps and then to 100 K, and relaxed it. r²SCAN at 500 eV (PAW, Γ point, dipole correction) then relaxed it for up to 12 steps, towards 0.12 eV/Å. Atoms tagged 0 stayed where the potentials put them, and those tagged 2 moved as one body. The undoped stacks' and crystalline oxides' values were calculated beforehand in the DFT code, with the same PAW files. A threshold shift is the vacuum step of a blank, which is the same stack with a layer of HfO₂, less this stack's.", "check_against_measurements": "This method missed its check: for six elements, differences between mean shifts were 0.32 V off, where 0.25 was allowed and predicting no change gives 0.44. That supports a large change's direction, and not its size. The other quantities are unchecked. No measured shift was compared for Hg.", "limits": "There is no silicon channel, gate metal or fixed charge, and the layer was put at the interface by hand. The potentials have no explicit long-range electrostatics. PET-MAD's energies favour large dipoles more than r²SCAN's do, so it probably exaggerates differences between layers. The slab's free faces can set its gap. The melt's height is fixed by an assumed volume for each oxide, which the added thickness mostly repeats.", "note": "This is one small glass. Its step scatters from glass to glass by 0.6 to 1.2 V, depending on the layer, so only the mean of many is a prediction. A state's shares are as the DFT code divides it among the atoms, and another division would give other shares.", "zero_of_the_shifts": "The blank only adds HfO₂ to HfO₂, which should shift nothing, yet its vacuum step lies 0.26 ± 0.05 V from that of the stack with no layer, for an unknown cause. So the zero of these shifts is unsure by about that much, and those from the blank were mostly more negative than the measured ones.", "r2SCAN": {"vacuum_step_hafnia_less_silica_eV": -1.521, "slab_gap_eV": 2.48, "highest_filled_state_shares": {"O": 0.94, "Si": 0.0, "Hf": 0.04, "Ta": 0.0, "Hg": 0.02}, "lowest_empty_state_shares": {"O": 0.48, "Si": 0.0, "Hf": 0.04, "Ta": 0.02, "Hg": 0.46}, "threshold_shift_V": -0.406, "largest_force_left_eV_per_angstrom": 0.112, "dopants": {"Hg": {"effective_coordination_number": 2.97, "oxygen_bond_angstrom": 2.117, "share_of_its_oxygens_on_Si": 0.2, "share_of_its_oxygens_on_Hf": 0.6}, "Ta": {"effective_coordination_number": 4.22, "oxygen_bond_angstrom": 1.896, "share_of_its_oxygens_on_Si": 0.22, "share_of_its_oxygens_on_Hf": 0.33}}, "Si_O_Si_bridges": 45, "oxygens_on_one_Si": 6, "O_O_bonds": 0}, "structure_from_the_learned_potentials": {"cell_angstrom": [10.5, 10.5, 29.0], "elements": "O O O O Si O O Si Si Si O O Si O O O O Si Si O O O O O Si Si O Si O O O O O Si Si Si O Si Si Si Si O O O O O O Si O O O O O O O O O O Si Si Si O O Si O O Si O O O Si O O O O O Hf O O Hf O O O O Hf O O O O O O O Hf O Hf O Hf O O Hf O O Hf Hf Hf Hf O Hf Hf O O Hf O O Hf O O O O O O Hf Hf O Hf O O O O O Hf Hf Hf O O Hf O Hf O O Hf O O O O Ta Hg Ta Hg Hg O O O O Hg Hg O O Hg O O O O", "tags": "1011010000011000100100010110010101111111100011011001010111101110100100012111122221221221111122111222111211122112121221212111211212122222122112221111111111111111111", "positions_angstrom": [[2.343, 6.444, 10.362], [8.428, 9.501, 7.292], [1.493, 2.503, 9.206], [10.451, 6.811, 13.348], [6.46, 1.243, 5.816], [6.54, 6.489, 11.306], [7.334, 5.438, 5.533], [0.918, 10.482, 6.33], [5.293, 10.36, 8.06], [8.407, 6.592, 5.991], [3.147, 2.494, 5.899], [8.549, 5.262, 12.471], [7.28, 7.933, 11.089], [2.041, 4.934, 5.869], [6.105, 4.55, 7.782], [6.341, 0.931, 7.408], [5.283, 10.336, 9.644], [0.314, 2.493, 8.143], [7.405, 8.448, 7.988], [2.01, 9.889, 9.897], [0.814, 1.424, 7.052], [8.409, 8.034, 5.161], [5.873, 8.886, 7.599], [4.4, 4.932, 10.147], [0.693, 5.272, 6.737], [5.378, 10.255, 11.252], [5.688, 1.267, 11.734], [3.574, 0.929, 5.944], [9.287, 2.164, 8.536], [5.47, 2.718, 9.466], [3.861, 0.274, 7.42], [3.915, 9.83, 11.774], [2.281, 0.068, 5.432], [0.642, 9.499, 9.133], [10.071, 7.908, 14.536], [9.608, 6.403, 12.008], [4.153, 2.639, 13.575], [0.915, 6.555, 9.585], [9.308, 1.434, 10.007], [6.954, 5.159, 12.19], [2.426, 10.372, 11.377], [7.872, 6.982, 7.483], [10.147, 10.115, 5.381], [5.003, 0.852, 5.146], [6.441, 9.147, 11.784], [0.262, 8.018, 9.58], [0.218, 3.897, 7.402], [6.407, 2.344, 10.75], [2.47, 1.51, 11.379], [9.927, 5.966, 5.966], [1.153, 6.205, 7.964], [3.602, 5.37, 12.638], [7.592, 0.254, 5.155], [1.496, 9.989, 12.622], [3.555, 4.084, 7.91], [7.794, 1.509, 10.481], [1.971, 4.021, 11.236], [6.746, 3.756, 11.437], [1.418, 2.58, 10.812], [6.264, 4.364, 6.151], [3.099, 5.201, 11.108], [9.955, 10.471, 9.692], [10.379, 5.834, 10.665], [4.898, 4.13, 8.823], [10.329, 2.196, 11.08], [6.743, 2.852, 5.701], [3.355, 4.049, 6.284], [3.36, 8.209, 16.401], [0.94, 9.397, 7.534], [4.732, 4.597, 5.595], [8.635, 9.6, 5.683], [7.46, 8.409, 9.573], [4.511, 9.593, 22.039], [5.7, 6.547, 17.552], [8.346, 4.334, 16.598], [0.556, 4.368, 19.962], [9.6, 4.424, 18.442], [7.28, 0.847, 23.798], [1.982, 9.591, 21.833], [0.74, 2.593, 23.421], [7.279, 7.849, 23.81], [9.324, 9.134, 13.801], [7.279, 4.342, 23.805], [4.836, 4.347, 23.847], [4.412, 0.864, 18.569], [4.836, 7.841, 23.85], [4.515, 2.595, 22.034], [8.372, 7.946, 20.208], [8.382, 0.832, 20.156], [8.423, 4.21, 20.129], [0.368, 2.818, 18.033], [3.013, 9.792, 18.252], [5.984, 2.594, 23.427], [9.758, 9.593, 22.042], [1.764, 6.033, 19.724], [5.505, 3.935, 15.793], [7.053, 2.517, 19.732], [4.838, 0.846, 23.85], [7.231, 6.102, 21.85], [5.983, 9.593, 23.431], [2.724, 4.415, 15.238], [3.142, 7.947, 20.115], [9.786, 0.804, 18.212], [0.734, 6.094, 23.423], [1.778, 2.707, 19.722], [1.719, 9.552, 19.816], [0.967, 8.343, 15.248], [3.396, 7.844, 22.318], [5.979, 6.094, 23.431], [0.566, 7.801, 20.051], [0.624, 0.834, 19.697], [8.644, 7.845, 22.332], [0.321, 0.697, 16.422], [7.229, 9.595, 21.846], [6.879, 6.104, 19.758], [4.513, 6.096, 22.031], [10.092, 4.347, 23.852], [6.103, 5.085, 13.551], [2.033, 7.847, 23.797], [3.039, 4.338, 20.222], [9.76, 6.097, 22.038], [9.654, 7.783, 18.592], [7.035, 9.623, 19.682], [3.133, 0.855, 20.216], [3.399, 4.345, 22.315], [5.884, 2.221, 17.859], [3.12, 6.218, 18.241], [1.986, 2.596, 21.833], [3.127, 2.482, 18.185], [2.033, 4.341, 23.79], [4.346, 7.956, 18.332], [3.401, 0.844, 22.316], [8.647, 4.346, 22.33], [10.093, 0.845, 23.85], [9.762, 2.597, 22.038], [0.738, 9.591, 23.422], [5.567, 9.678, 18.143], [8.65, 0.845, 22.327], [2.033, 0.842, 23.786], [9.18, 7.331, 15.796], [1.822, 9.665, 16.501], [1.983, 6.1, 21.837], [10.09, 7.842, 23.854], [7.235, 2.6, 21.844], [5.835, 7.819, 19.845], [4.374, 4.27, 14.092], [8.522, 0.215, 14.562], [7.049, 3.02, 16.472], [2.671, 0.434, 14.03], [4.365, 4.407, 17.961], [0.328, 6.081, 18.117], [3.144, 0.708, 15.997], [5.979, 4.328, 19.564], [8.503, 9.595, 18.193], [1.724, 2.628, 16.195], [7.25, 6.846, 16.248], [7.562, 1.815, 15.206], [0.537, 9.274, 18.048], [2.642, 6.407, 15.762], [8.769, 7.739, 11.642], [8.343, 6.18, 18.426], [8.339, 2.345, 18.079], [5.82, 0.88, 20.033]]}, "structure_after_r2SCAN": {"cell_angstrom": [10.5, 10.5, 29.0], "elements": "O O O O Si O O Si Si Si O O Si O O O O Si Si O O O O O Si Si O Si O O O O O Si Si Si O Si Si Si Si O O O O O O Si O O O O O O O O O O Si Si Si O O Si O O Si O O O Si O O O O O Hf O O Hf O O O O Hf O O O O O O O Hf O Hf O Hf O O Hf O O Hf Hf Hf Hf O Hf Hf O O Hf O O Hf O O O O O O Hf Hf O Hf O O O O O Hf Hf Hf O O Hf O Hf O O Hf O O O O Ta Hg Ta Hg Hg O O O O Hg Hg O O Hg O O O O", "tags": "1011010000011000100100010110010101111111100011011001010111101110100100012111122221221221111122111222111211122112121221212111211212122222122112221111111111111111111", "positions_angstrom": [[2.38, 6.473, 10.331], [8.428, 9.501, 7.292], [1.488, 2.509, 9.218], [10.406, 6.99, 13.401], [6.46, 1.243, 5.816], [6.572, 6.493, 11.308], [7.334, 5.438, 5.533], [0.918, 10.482, 6.33], [5.293, 10.36, 8.06], [8.407, 6.592, 5.991], [3.147, 2.494, 5.899], [8.595, 5.322, 12.498], [7.268, 7.955, 11.09], [2.041, 4.934, 5.869], [6.105, 4.55, 7.782], [6.341, 0.931, 7.408], [5.269, 10.355, 9.649], [0.314, 2.493, 8.143], [7.405, 8.448, 7.988], [2.099, 9.965, 9.781], [0.814, 1.424, 7.052], [8.409, 8.034, 5.161], [5.873, 8.886, 7.599], [4.426, 4.951, 10.138], [0.693, 5.272, 6.737], [5.356, 10.282, 11.256], [5.69, 1.291, 11.741], [3.574, 0.929, 5.944], [9.287, 2.164, 8.536], [5.479, 2.73, 9.485], [3.861, 0.274, 7.42], [3.886, 9.873, 11.781], [2.281, 0.068, 5.432], [0.678, 9.536, 9.126], [9.915, 8.065, 14.566], [9.623, 6.498, 12.044], [4.158, 2.797, 13.589], [0.939, 6.588, 9.588], [9.32, 1.456, 10.015], [7.006, 5.176, 12.2], [2.424, 10.376, 11.296], [7.872, 6.982, 7.483], [10.147, 10.115, 5.381], [5.003, 0.852, 5.146], [6.396, 9.152, 11.778], [0.321, 8.063, 9.602], [0.218, 3.897, 7.402], [6.429, 2.363, 10.76], [2.392, 1.508, 11.441], [9.927, 5.966, 5.966], [1.153, 6.205, 7.964], [3.628, 5.486, 12.611], [7.592, 0.254, 5.155], [1.338, 9.831, 12.353], [3.555, 4.084, 7.91], [7.799, 1.502, 10.486], [2.014, 4.043, 11.23], [6.82, 3.764, 11.431], [1.408, 2.621, 10.819], [6.264, 4.364, 6.151], [3.13, 5.242, 11.094], [10.008, 10.511, 9.712], [10.417, 5.912, 10.72], [4.898, 4.13, 8.823], [10.312, 2.266, 11.085], [6.743, 2.852, 5.701], [3.355, 4.049, 6.284], [3.118, 8.459, 16.596], [0.94, 9.397, 7.534], [4.732, 4.597, 5.595], [8.635, 9.6, 5.683], [7.464, 8.42, 9.572], [4.342, 9.837, 22.259], [5.48, 6.846, 17.584], [8.195, 4.551, 16.81], [0.394, 4.567, 20.14], [9.431, 4.674, 18.618], [7.111, 1.09, 24.018], [1.813, 9.835, 22.053], [0.571, 2.837, 23.641], [7.11, 8.093, 24.03], [9.19, 9.323, 13.831], [7.11, 4.586, 24.025], [4.667, 4.591, 24.067], [4.284, 1.117, 18.834], [4.667, 8.085, 24.07], [4.346, 2.839, 22.254], [8.191, 8.159, 20.461], [8.217, 1.059, 20.38], [8.259, 4.492, 20.348], [0.292, 3.125, 18.106], [2.845, 10.13, 18.358], [5.816, 2.838, 23.647], [9.589, 9.836, 22.262], [1.605, 6.259, 19.939], [5.415, 4.106, 15.902], [6.91, 2.775, 19.96], [4.669, 1.09, 24.07], [7.062, 6.346, 22.07], [5.814, 9.837, 23.651], [2.726, 4.7, 15.242], [3.004, 8.25, 20.285], [9.563, 1.019, 18.427], [0.566, 6.338, 23.643], [1.644, 2.951, 19.902], [1.598, 9.812, 20.008], [0.746, 8.585, 15.367], [3.228, 8.087, 22.538], [5.81, 6.338, 23.651], [0.425, 8.039, 20.34], [0.485, 1.113, 19.84], [8.475, 8.089, 22.552], [-0.108, 0.768, 16.64], [7.06, 9.839, 22.066], [6.752, 6.324, 19.993], [4.345, 6.339, 22.251], [9.923, 4.591, 24.072], [6.148, 5.101, 13.559], [1.864, 8.091, 24.017], [2.881, 4.57, 20.432], [9.591, 6.341, 22.258], [9.514, 8.012, 18.906], [6.863, 9.851, 19.915], [2.974, 1.084, 20.436], [3.231, 4.589, 22.535], [5.77, 2.445, 18.073], [2.982, 6.459, 18.479], [1.817, 2.84, 22.053], [3.021, 2.701, 18.364], [1.864, 4.584, 24.01], [4.179, 8.219, 18.484], [3.233, 1.088, 22.536], [8.479, 4.59, 22.55], [9.924, 1.089, 24.07], [9.593, 2.841, 22.258], [0.569, 9.835, 23.642], [5.414, 9.94, 18.379], [8.481, 1.089, 22.547], [1.864, 1.085, 24.006], [8.979, 7.417, 15.733], [1.51, 9.887, 16.675], [1.815, 6.344, 22.057], [9.922, 8.086, 24.074], [7.066, 2.843, 22.064], [5.679, 8.014, 19.991], [4.376, 4.424, 14.103], [8.407, 0.346, 14.76], [6.916, 3.22, 16.659], [1.952, 0.332, 13.964], [4.224, 4.671, 18.086], [0.161, 6.339, 18.371], [2.49, 0.984, 15.78], [5.819, 4.578, 19.728], [8.331, 9.795, 18.448], [1.62, 2.975, 16.366], [7.102, 7.085, 16.384], [7.467, 1.922, 15.514], [0.391, 9.448, 18.313], [2.74, 6.642, 15.838], [8.755, 7.811, 11.662], [8.166, 6.442, 18.604], [8.232, 2.628, 18.352], [5.675, 1.136, 20.289]]}, "run_times": ["melt and quench of 2 cells with the learned potential PET-MAD, 64 runs (163 atoms): 2,090 to 4,747 s each on 4 vCPUs (AMD EPYC, Intel Xeon).", "r²SCAN relaxation, 121 runs (163 atoms): 178 to 1,068 s each on 16 vCPUs (AMD EPYC, Intel Xeon).", "HSE06 single point, 3 runs (163 atoms): 569 to 988 s each on 16 vCPUs (AMD EPYC, Intel Xeon)."]}